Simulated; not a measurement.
{"material": "amorphous As₇Se₉₃", "family": "infrared chalcogenide glasses", "design": {"base": "Se", "second": "As", "second_percent": 7, "third": null, "third_percent": 0, "fourth": null, "fourth_percent": 0}, "nominal_atomic_percent": {"As": 7.0, "Se": 93.0}, "method": "One cell of this glass, which learned potentials quenched from the melt and DFT then relaxed. One cell's values scatter about the glass's. The melts were cooled under a load, which was chosen to bring six trial glasses near their measured densities. So fast a quench leaves more disorder than a real glass has, and the composition may really crystallise or unmix. VASP then calculated the cells in r²SCAN+rVV10 at one k-point, without spin. A cell counts as relaxed if no force is over 0.15 eV/Å. A learned potential proposes how the ions follow a strain or a field, and directions in which it slides are pinned. That can leave one cell's modulus a fifth too high. The moduli are Voigt's averages, an upper bound. Neighbours are counted within 0.4 Å of the sum of their covalent radii but not across four-membered rings, and their means are over the atoms. The mean bond length averages each kind of bond's median. The formation energy is from the elements' crystals and molecules, whose runs had their own cutoff and k-meshes, with no correction. The electrons' responses are plain r²SCAN's. The spectrum is of independent electrons on a finer mesh, with the empty bands raised by HSE06's shift. Tauc's line is fitted where α is 100,000 to 400,000 per cm. The index is at 1550 nm, from that spectrum alone. The index leaves out the defects' absorption, below the Tauc gap or under 0.25 eV in r²SCAN. A nearly gapless cell's index can be a fifth from the others'.", "check_against_measurements": {"summary": "Against measurements on chalcogenide films and glasses, this method's mean error, and its root-mean-square error in a change, were: density 3% low and 4% (32 cases, and 1 with no value); Young's modulus 14% low and 20% (32 cases); index 7% high and 11% (18 cases); dielectric constant κ 4% high and 24% (8 cases, and 2 with no value); Tauc gap 22% low and 29% (27 cases). Over amorphous materials of all sorts, they were 1% high and 2% for 50 bond lengths, and 1% high and 13% for 53 coordination numbers. Between like materials the Tauc gap did no better than predicting no change. There were too few cases to judge dielectric constant κ. No formation energy or thermal conductivity was compared.", "properties": {"density": {"bar": "met", "least_change_taken_as_resolved": "10%"}, "Young's modulus": {"bar": "missed, with an error in a change of 20%, against a bar of 13% and 44% for predicting no change", "least_change_taken_as_resolved": "22%"}, "refractive index": {"bar": "missed, with an error in a change of 11%, against a bar of 3.5% and 22% for predicting no change", "least_change_taken_as_resolved": "13%"}, "mean bond length": {"bar": "missed, with an error in a change of 2.7% among films, against a bar of 2% and 22% for predicting no change", "least_change_taken_as_resolved": "4%"}, "mean coordination number": {"bar": "missed, with an error in a change of 13% (15% among films), against a bar of 10% and 69% for predicting no change", "least_change_taken_as_resolved": "17%"}}, "failed": {"Tauc gap, between like materials": "an error in a change of 29%, against a bar of 9% and 24% for predicting no change"}}, "atoms_in_the_cell": {"As": 8, "Se": 95}, "density_g_per_cm3": 4.226, "youngs_modulus_gpa": 13.18, "mean_coordination": 2.097, "mean_bond_length_angstrom": 2.373, "formation_energy_ev_per_atom": 0.07, "bulk_modulus_gpa": 10.905, "shear_modulus_gpa": 5.075, "failures": [], "structure_from_the_learned_potential": {"cubic_cell_side_angstrom": 14.679, "positions_angstrom": {"As": [[9.35, 2.338, 12.32], [7.187, 1.926, 0.396], [4.52, 4.27, 0.058], [9.372, 8.935, 2.146], [1.919, 2.476, 10.666], [8.747, 6.447, 14.456], [9.638, 2.934, 7.098], [11.562, 8.934, 7.717]], "Se": [[12.48, 2.351, 1.027], [2.957, 12.424, 1.019], [12.676, 0.832, 6.382], [5.609, 6.648, 12.641], [11.071, 10.69, 12.852], [5.913, 1.859, 12.994], [2.02, 4.042, 13.966], [6.601, 11.754, 11.632], [3.548, 3.453, 3.697], [11.362, 10.093, 10.643], [7.23, 3.093, 11.454], [11.745, 4.313, 14.44], [6.935, 13.217, 0.305], [0.15, 5.216, 9.101], [12.714, 5.998, 9.707], [6.319, 6.819, 10.392], [7.223, 10.13, 6.226], [5.332, 12.181, 13.549], [10.638, 1.694, 2.238], [9.855, 6.146, 11.131], [5.185, 8.855, 13.22], [5.618, 6.757, 2.786], [1.373, 2.831, 6.983], [10.086, 12.211, 7.858], [13.61, 10.032, 6.945], [2.383, 1.359, 8.567], [1.38, 8.313, 4.317], [3.833, 6.234, 1.315], [1.872, 5.91, 12.621], [6.856, 3.998, 1.341], [7.533, 0.686, 4.005], [6.749, 5.414, 6.984], [3.571, 2.398, 1.499], [10.613, 8.891, 5.481], [3.435, 8.993, 11.526], [4.813, 4.116, 7.254], [2.59, 10.366, 2.072], [11.857, 6.56, 7.584], [1.835, 4.898, 3.154], [0.825, 14.17, 11.967], [0.26, 6.915, 14.086], [14.242, 13.656, 0.83], [4.269, 10.182, 3.704], [13.255, 4.032, 12.661], [1.507, 13.947, 2.092], [14.379, 0.531, 13.758], [13.401, 5.861, 3.285], [5.209, 0.607, 1.137], [13.041, 11.009, 3.744], [1.491, 8.295, 9.021], [10.779, 6.928, 13.142], [13.157, 14.186, 8.322], [10.99, 14.006, 9.101], [10.304, 14.028, 13.875], [14.008, 3.308, 7.893], [7.933, 1.279, 7.5], [10.6, 2.82, 10.317], [5.485, 1.29, 4.801], [7.572, 12.002, 2.25], [11.777, 12.996, 3.823], [4.29, 11.805, 7.507], [4.035, 14.221, 4.01], [8.386, 7.881, 10.456], [3.246, 8.502, 7.439], [9.224, 10.858, 9.557], [8.44, 8.132, 5.957], [8.478, 14.324, 5.938], [3.885, 3.886, 10.887], [13.53, 14.454, 4.51], [9.808, 11.392, 1.825], [0.186, 10.231, 8.909], [9.79, 6.115, 1.852], [2.437, 14.446, 5.693], [2.315, 10.956, 11.89], [12.884, 10.376, 1.49], [12.591, 2.18, 11.393], [9.143, 3.968, 4.979], [2.175, 12.3, 6.584], [8.426, 4.566, 8.412], [3.634, 5.204, 8.981], [11.121, 3.291, 3.983], [6.116, 13.61, 10.252], [8.95, 14.663, 12.067], [3.99, 13.136, 9.5], [14.14, 8.711, 12.865], [2.716, 6.996, 5.742], [2.881, 0.626, 11.899], [12.085, 12.825, 13.006], [6.744, 10.329, 8.474], [8.197, 8.79, 0.038], [13.892, 7.586, 4.813], [14.5, 3.984, 4.161], [11.607, 8.257, 1.597], [0.689, 10.55, 13.62], [5.922, 9.043, 2.432]]}}, "structure_relaxed_by_dft": {"cubic_cell_side_angstrom": 14.711, "positions_angstrom": {"As": [[9.749, 2.002, 12.528], [7.086, 1.936, 1.026], [4.584, 4.379, 0.209], [9.558, 9.103, 1.984], [2.229, 2.297, 10.569], [8.686, 6.591, 14.431], [9.493, 2.81, 7.059], [11.417, 8.824, 7.516]], "Se": [[12.702, 2.485, 1.069], [2.745, 12.598, 0.791], [12.758, 0.829, 6.348], [5.673, 6.703, 12.377], [11.186, 10.294, 12.706], [6.246, 1.848, 13.406], [2.181, 4.034, 13.975], [6.547, 11.781, 11.808], [3.603, 3.724, 3.922], [11.389, 9.941, 10.433], [7.716, 3.31, 12.321], [11.903, 4.307, 14.346], [6.986, 13.441, 0.417], [0.184, 5.065, 9.299], [12.732, 5.931, 9.655], [6.379, 6.935, 10.132], [7.775, 10.691, 6.135], [5.459, 12.141, 13.847], [10.815, 1.844, 2.2], [9.793, 6.213, 10.958], [5.051, 8.826, 13.06], [5.68, 7.085, 2.69], [1.463, 2.747, 6.947], [10.246, 12.733, 8.134], [13.39, 10.195, 6.964], [2.451, 1.155, 8.434], [1.453, 8.613, 4.487], [3.846, 6.373, 1.325], [2.132, 5.886, 12.57], [6.79, 4.082, 1.747], [6.764, 0.181, 4.411], [6.734, 5.423, 6.972], [3.448, 2.553, 1.791], [10.644, 8.723, 5.223], [3.224, 8.957, 11.456], [4.701, 4.285, 7.232], [2.49, 10.557, 1.911], [11.966, 6.49, 7.48], [1.868, 5.062, 3.227], [0.523, 14.179, 11.742], [0.539, 6.878, 14.066], [13.998, 13.625, 0.567], [4.258, 10.448, 3.461], [13.469, 4.238, 12.62], [1.212, 14.083, 1.81], [14.018, 0.462, 13.516], [13.544, 6.063, 3.336], [4.92, 0.753, 1.533], [13.167, 11.161, 3.761], [0.968, 8.169, 9.017], [10.692, 6.893, 13.002], [13.636, 14.043, 8.047], [11.758, 14.062, 9.384], [9.83, 13.401, 13.541], [14.139, 3.238, 7.927], [7.724, 1.292, 7.696], [10.667, 3.04, 10.569], [4.792, 0.896, 5.398], [7.954, 12.342, 2.262], [11.942, 13.189, 3.649], [4.775, 11.991, 7.505], [3.212, 14.177, 4.333], [8.456, 8.022, 10.185], [3.063, 8.318, 7.883], [9.419, 11.216, 9.728], [8.371, 8.439, 5.693], [8.031, 14.15, 6.293], [4.378, 3.397, 10.837], [13.571, 0.063, 4.337], [10.071, 11.576, 1.614], [14.586, 10.232, 8.993], [9.824, 6.292, 1.759], [1.804, 13.401, 6.003], [2.182, 10.968, 11.809], [13.216, 10.404, 1.535], [12.843, 2.456, 11.159], [8.949, 3.733, 4.893], [2.655, 11.303, 6.718], [8.303, 4.446, 8.425], [3.787, 5.049, 9.276], [11.1, 3.386, 4.058], [6.043, 13.704, 10.543], [9.096, 14.56, 11.619], [4.025, 13.075, 9.544], [14.176, 8.556, 12.891], [2.72, 7.167, 5.856], [2.71, 0.314, 11.896], [11.938, 12.511, 12.97], [7.139, 10.741, 8.356], [8.302, 8.981, 14.62], [13.993, 7.783, 4.887], [14.566, 4.188, 4.298], [11.783, 8.381, 1.508], [0.535, 10.531, 13.537], [5.901, 9.329, 2.156]]}}, "run_times": ["melt and quench on a learned NEP in LAMMPS, and an anneal on PET-MAD-S 1.6, 6 runs (98 to 104 atoms): 650 to 712 s each on 4 vCPUs (Intel Xeon).", "r²SCAN+rVV10 relaxation in VASP, 6 runs (98 to 104 atoms): 549 to 2,216 s each on 16 vCPUs (AMD EPYC, Intel Xeon).", "r²SCAN response to a field in VASP, 4 runs (98 to 104 atoms): 1,224 to 3,055 s each on 16 vCPUs (AMD EPYC, Intel Xeon).", "r²SCAN+rVV10 force constants in VASP, 4 runs (98 to 104 atoms): 506 to 751 s each on 16 vCPUs (AMD EPYC, Intel Xeon).", "r²SCAN+rVV10 elastic constants in VASP, 6 runs (98 to 104 atoms): 658 to 1,656 s each on 16 vCPUs (AMD EPYC, Intel Xeon).", "HSE06 levels in VASP, 4 runs (98 to 104 atoms): 191 to 238 s each on 16 vCPUs (AMD EPYC, Intel Xeon).", "r²SCAN optical spectrum in VASP, 4 runs (98 to 104 atoms): 617 to 974 s each on 16 vCPUs (AMD EPYC)."]}